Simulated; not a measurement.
{"formula": "LaPdAg4", "space_group": "F-43m", "property": "Bader charges", "method": {"name": "r²SCAN, with Bader's analysis of the density", "program": "our DFT code", "known_error": "In our tests on over 100 crystals, our DFT code's and VASP's mean charges of an element differed by 0.01 e in the median, and by about 0.3 e at most, in perchlorates, where our DFT code's match a calculation with all the electrons."}, "notes": ["A Bader charge is not an oxidation state: in a salt it's usually smaller, and in an alloy it also counts how the atoms share the space.", "Our own script averages the atoms' charges, and gives any maximum of the density on a bond between two like atoms of a non-metal or metalloid to those atoms.", "Electrons between the atoms, as in an electride, count as an atom's unless the density has a maximum there."], "values": {"mean_charges_e": {"La": 1.55, "Pd": -0.6, "Ag": -0.24}, "mean_basin_volumes_Å3": {"La": 21.2, "Pd": 23.2, "Ag": 18.6}}, "structure": {"cell": {"a": 7.807}, "sites": [["La", "4a", 0, 0, 0], ["Pd", "4c", 0.25, 0.25, 0.25], ["Ag", "16e", 0.6241, 0.6241, 0.6241]], "relaxed_in": "r²SCAN", "starting_structure": "a calculated one from the Alexandria database"}, "ground_state": {"method": "r²SCAN", "program": "our DFT code", "energy_above_hull_meV_per_atom": 70, "magnetic_order": "none"}, "run_times": {"this_property": ["Our DFT code, r²SCAN single point with Bader charges (6 atoms, 9×9×9 k-mesh): 12 s on 4 vCPUs (AMD EPYC)."]}}